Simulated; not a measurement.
{"fragment": "AlH3", "formula": "AlH3", "face": "D0₂₃-ZrAl₃(110)", "about": "Part of a network of reactions for the thermal atomic layer deposition of ZrAl3 on itself. The slab was cut from the crystal at rev-vdW-DF2's lattice (a = 4.007, c = 17.296 Å), and is 8.6 Å thick, with its lowest 57% of atoms held and Al outermost. In rev-vdW-DF2 it had the lowest surface energy of 26 endings of 5 low-index faces that aren't polar, each in its smallest cell, at chemical potentials midway between those of the film's equilibria with its two neighbouring solids. In rev-vdW-DF2's tests of this slab with Cl, CO and an adatom, a finer k-mesh than the energies' moved an energy of adsorption by up to 0.03 eV (1.9%), a wider cell (where the site was the same) by 0.01 eV (0.7%), and more held layers by 0.05 eV (3.6%), where the percentages are of those energies' mean size. The film is taken to be this form of the crystal, though it may grow in another, or be amorphous.", "method": "Plane-wave PAW DFT. rev-vdW-DF2 made the structures and vibrations, from starts that learned potentials proposed, and r²SCAN+rVV10, optB88-vdW and RPBE are single points on those structures. optB88-vdW is close kin to rev-vdW-DF2, so their agreement shows little, and RPBE has no dispersion, so it binds large fragments too weakly. A star marks what is adsorbed. Each fragment is alone in its cell on a clean face, where a film that grows is crowded and rough. Energies are electronic, with no zero-point energy unless they say so. The slab is Al66Zr18, with its lowest 48 atoms held, in a cell of 1.47 nm² by 25 Å, with a dipole correction. Its k-mesh is 2×2 shifted for structures and 3×3 shifted for energies, which are extrapolated from a Gaussian smearing of 0.2 eV. Each energy had a search for lower electronic states. rev-vdW-DF2's also tested for a magnet, and the other methods have spin only where it found one. Free molecules and solids were relaxed in rev-vdW-DF2 too, in cells and meshes of their own, and each method has one cutoff for them and the slab. Atoms count as bonded within 1.22 times the sum of their covalent radii plus 0.1 Å, and hollows of different stacking aren't told apart. Wavenumbers are with the slab held still, so by the reduced mass the stretch of a bond to one of its atoms is too low, by up to about half where that atom is much the lighter.", "search": "The learned potential PET-MAD relaxed 32 starts, which were made by docking it at random sites. It then tried 16 changes to the lowest. Another learned potential relaxed 96 more starts. DFT relaxed 3 of the proposed structures.", "known_errors": ["Against 9 binding energies of H, O and small molecules on Ru, Rh and Ir, derived from measurements, the mean absolute error was 0.33 eV (29% of the mean size) in rev-vdW-DF2, 0.49 (43%) in r²SCAN+rVV10, 0.33 (29%) in optB88-vdW and 0.29 (25%) in RPBE. In rev-vdW-DF2, all of them were too strong. RPBE's error is mostly that of NH₃ and two alkanes, which it binds too weakly or not at all. In rev-vdW-DF2, 7 differences between them of over 0.2 eV (0.61 on average) were 25% off, and 100% had the right sign. So rev-vdW-DF2 missed our pass mark (0.2 eV and 25%, with differences under 50% off and 85% right in sign). Trends between faces are barely tested. No measured case had a halogen, a precursor or a large ligand, or was on Mo or a compound.", "In all 26 whole reactions that were checked against tabulated enthalpies (of metal halides, carbonyls and RuO₄), all four methods put the way from the gaseous precursor to the film too far uphill, by a mean 1.6 to 1.9 eV a molecule (47% to 57% of the mean size). Their spread doesn't show this error, and how it's shared among the steps is unknown.", "A random 75 early fragments were searched again, about three times as hard and from another seed. In rev-vdW-DF2 that found a state over 0.1 eV lower (3% of a mean formation energy) in 6 of them, by at most 0.8 eV. The larger ones among them had had about 50 to 65 starts on PET-MAD, where later ones have 112."], "first_starts_that_became_something_else_on_PET-MAD": {"AlH2* + H*": 6, "Al* + 3 H*": 1, "AlH* + 2 H*": 1}, "adsorption_energy_eV": {"reaction": "AlH3(g) → AlH3*", "rev-vdW-DF2": -2.19, "r²SCAN+rVV10": -2.46, "optB88-vdW": -2.12, "RPBE": -1.83, "range": "0.63 eV, 29% of their mean size (0.34 eV without RPBE)", "signs": "agree"}, "formation_energy_eV": {"reaction": "Al(solid) + 1.5 H2(g) → AlH3*", "rev-vdW-DF2": -0.8, "r²SCAN+rVV10": -0.91, "optB88-vdW": -0.91, "RPBE": -0.53, "range": "0.38 eV, 48% of their mean size (0.11 eV without RPBE)", "signs": "agree"}, "desorption": {"about": "Whole, by detailed balance with an ideal gas, assuming that every collision sticks with no barrier, on 15 sites a nm². It may react sooner. The adsorbate's atoms vibrate harmonically on a rigid slab, with imaginary modes and those under 50 cm⁻¹ raised to that, which understates the entropy of what is loosely bound.", "°C": [200, 300, 400], "rev-vdW-DF2_zero_point_change_on_adsorbing_eV": 0.08, "free_energy_of_adsorption_at_10_Pa_eV": {"rev-vdW-DF2": [-0.95, -0.7, -0.46], "r²SCAN+rVV10": [-1.22, -0.97, -0.73], "optB88-vdW": [-0.88, -0.63, -0.39], "RPBE": [-0.59, -0.35, -0.1]}, "log10_rate_constant_per_s": {"rev-vdW-DF2": [-5.9, -2.0, 0.7], "r²SCAN+rVV10": [-8.8, -4.4, -1.4], "optB88-vdW": [-5.2, -1.4, 1.2], "RPBE": [-2.1, 1.1, 3.3], "range": [6.7, 5.5, 4.7], "range_without_RPBE": [3.6, 3.0, 2.6]}}, "in_rev-vdW-DF2": {"bonded": "Al to 2 Al and 1 Zr; H to 1 Al (×2)", "bonds_to_the_slab_Å": {"Al1–Al(s)": [2.65, 2.65], "Al1–Zr(s)": [2.92], "H2–Al(s)": [1.74], "H4–Al(s)": [1.74]}, "own_bonds_Å": {"Al1–H2": 1.8, "Al1–H3": 1.59, "Al1–H4": 1.8}, "bader_charge_e": -1.09, "bader_charges_e": {"Al1": 1.31, "H2": -0.85, "H3": -0.69, "H4": -0.85}, "work_function_eV": {"clean": 4.21, "with_it": 4.42}, "d_band_centre_of_the_bonded_atoms_when_clean_eV": 1.24, "largest_move_of_a_slab_atom_Å": 0.11, "wavenumbers_cm-1": "149 164 261 409 441 527 637 1078 1103 1289 1342 1836", "poses_and_their_eV_above_it_on_the_structures_mesh": [["Al to 2 Al and 1 Zr; H to 1 Al (×2)", 0.0], ["Al to 2 Al and 1 Zr; H to 1 Al (×2)", 0.06], ["Al to 3 Al and 1 Zr; H to 1 Al (×2)", 0.08]], "structure_Å": "Al1 0.00 0.00 1.42; H2 1.77 -0.01 1.74; H3 -0.65 0.64 2.73; H4 0.04 -1.77 1.73; Zr(s) -0.25 0.24 -1.48; Al(s) 2.28 -0.21 0.08; Al(s) 0.25 -2.28 0.08"}, "run_times": ["a search for a fragment's poses with the learned potential PET-MAD (88 atoms): 276 s on 16 vCPUs (Intel Xeon).", "relaxations with a learned potential, and not DFT (88 atoms): 17 s on one shared H100.", "rev-vdW-DF2 relaxation of a slab, 4 runs (84 to 88 atoms): 34 to 101 s each on 16 vCPUs (AMD EPYC, Intel Xeon).", "rev-vdW-DF2 single point on a slab, with a search for lower electronic states, 4 runs (84 to 88 atoms): 63 to 368 s each on 16 vCPUs (AMD EPYC, Intel Xeon).", "r²SCAN+rVV10 single point on a slab, with a search for lower electronic states, 2 runs (84 to 88 atoms): 99 to 206 s each on 16 vCPUs (AMD EPYC, Intel Xeon).", "optB88-vdW single point on a slab, with a search for lower electronic states, 2 runs (84 to 88 atoms): 56 to 78 s each on 16 vCPUs (AMD EPYC, Intel Xeon).", "RPBE single point on a slab, with a search for lower electronic states, 2 runs (84 to 88 atoms): 31 to 98 s each on 16 vCPUs (AMD EPYC, Intel Xeon).", "rev-vdW-DF2 force constants of an adsorbate by finite differences in the DFT code (88 atoms): 345 s on 16 vCPUs (Intel Xeon)."]}